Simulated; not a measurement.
{"formula": "Cs3Nb2AsSe11", "space_group": "Cc", "property": "relaxed structure and ground state", "method": {"name": "vdW-DF-cx", "program": "VASP 6.6.1", "in_general": "The crystal is relaxed with density functional theory in VASP, a plane-wave PAW code, using vdW-DF-cx, a nonlocal van der Waals functional, with spin. DFT starts from a learned potential's guess (PET-MAD or PET-OMat) where that lies near the starting structure, and from the starting structure too where the guess goes far. A few collinear magnetic orders are tried wherever a moment survives, and the relaxation keeps the starting symmetry unless such an order lowers it. All this is at 0 K, for perfectly ordered crystals, without zero-point energy, spin–orbit coupling or a Hubbard U. VASP gives the energies, forces and stresses, and our own optimiser moves the atoms and the cell, with the stress corrected for the finite cutoff."}, "values": {"volume_Å3_per_atom": 30.5, "density_g_per_cm3": 4.89, "formation_energy_eV_per_atom": -0.772, "band_gap_eV": 1.07, "least_direct_gap_eV": 1.2, "magnetic_order": "none"}, "structure": {"cell": {"a": 15.079, "b": 13.718, "c": 10.116, "beta": 97.69}, "sites": [["Cs", "4a", 0, 0.0712, 0], ["Cs", "4a", 0.1052, 0.4221, 0.7625], ["Cs", "4a", 0.2505, 0.0719, 0.6644], ["Nb", "4a", 0.1962, 0.2339, 0.2734], ["Nb", "4a", 0.3761, 0.3051, 0.0853], ["As", "4a", 0.4625, 0.1733, 0.8193], ["Se", "4a", 0.0278, 0.1642, 0.6654], ["Se", "4a", 0.0832, 0.3136, 0.0903], ["Se", "4a", 0.1111, 0.3368, 0.4361], ["Se", "4a", 0.1285, 0.0871, 0.3295], ["Se", "4a", 0.2034, 0.2155, 0.016], ["Se", "4a", 0.2896, 0.467, 0.0311], ["Se", "4a", 0.2984, 0.4068, 0.2542], ["Se", "4a", 0.3208, 0.2605, 0.4754], ["Se", "4a", 0.3645, 0.1734, 0.2865], ["Se", "4a", 0.3841, 0.1174, 0.008], ["Se", "4a", 0.3942, 0.3311, 0.8311]], "relaxed_in": "vdW-DF-cx", "starting_structure": "a measured one from the Crystallography Open Database", "before_relaxation": {"space_group": "Cc", "cell": {"a": 15.254, "b": 13.748, "c": 10.187, "beta": 98.37}, "sites": [["Cs", "4a", 0, 0.0683, 0], ["Cs", "4a", 0.1088, 0.4239, 0.7581], ["Cs", "4a", 0.2521, 0.0761, 0.6726], ["Nb", "4a", 0.1986, 0.2302, 0.2736], ["Nb", "4a", 0.3805, 0.2973, 0.0875], ["As", "4a", 0.4662, 0.1649, 0.8272], ["Se", "4a", 0.0277, 0.1669, 0.6697], ["Se", "4a", 0.0895, 0.3078, 0.084], ["Se", "4a", 0.1156, 0.336, 0.4323], ["Se", "4a", 0.1316, 0.0873, 0.3293], ["Se", "4a", 0.2045, 0.2109, 0.0186], ["Se", "4a", 0.2949, 0.4583, 0.0279], ["Se", "4a", 0.3017, 0.4036, 0.2461], ["Se", "4a", 0.3247, 0.2558, 0.4738], ["Se", "4a", 0.3655, 0.17, 0.2918], ["Se", "4a", 0.3957, 0.1104, 0.0126], ["Se", "4a", 0.3973, 0.3198, 0.8341]]}}, "measured": ["Measured at an unlisted temperature: a = 15.254 Å, b = 13.748 Å, c = 10.187 Å and β = 98.37° (Do and Kanatzidis, Journal of Alloys and Compounds 381, 41, 2004; COD 1536475). The relaxed volume is 1.9% smaller. In the measured cell, the relaxed fractional coordinates put every atom within 0.16 Å of its measured place. One Se atom's nearest Se in the measured crystal lies at 2.37 Å, and in the relaxed one those two lie 2.45 Å apart. Either the calculation or the measurement may be at fault, since published coordinates are often much less sure than the cell."], "notes_on_the_results": {"notes": ["Relaxed Cs₃Nb₂AsSe₁₁: space group Cc, 34 atoms in the primitive cell, 30.50 Å³ per atom, 4.89 g/cm³", "Neighbours: Cs1 has 11 Se at 3.51 to 4.12 Å [1 more Se at 4.46 Å]. Cs2 has 12 Se at 3.52 to 4.50 Å and 1 As at 4.14 Å [1 more As at 4.88 Å]. Cs3 has 9 Se at 3.43 to 4.24 Å and 1 As at 3.64 Å [1 more Se at 4.38 Å]. Nb1 has 7 Se at 2.36 to 2.85 Å [distorted NbSe₇ pentagonal bipyramid]. Nb2 has 7 Se at 2.36 to 2.88 Å [distorted NbSe₇ pentagonal bipyramid]. As has 3 Se (1 at 2.39, 1 at 2.41 and 1 at 2.50 Å) and 2 Cs at 3.64 and 4.14 Å. Se1 and Se4 have 1 Nb at 2.36 Å and 4 Cs at 3.43 to 3.81 Å. Se2 has 1 Se at 2.45 Å, 1 Nb at 2.58 Å (Se–Se–Nb 63°) and 3 Cs (1 at 3.63, 1 at 3.69 and 1 at 4.02 Å). Se3 has 1 As at 2.39 Å, 1 Nb at 2.63 Å (As–Se–Nb 99°) and 2 Cs at 3.52 and 3.74 Å. Se5 has 1 Se at 2.45 Å, 2 Nb at 2.63 and 2.88 Å and 4 Cs at 3.64 to 4.24 Å. Se6 has 1 Se at 2.39 Å, 1 Nb at 2.60 Å (Se–Se–Nb 63°) and 3 Cs (1 at 3.53, 1 at 3.67 and 1 at 4.16 Å). Se7 has 1 Se at 2.39 Å, 2 Nb at 2.60 and 2.85 Å and 2 Cs at 3.67 and 3.75 Å. Se8 has 1 Se at 2.42 Å, 1 Nb at 2.61 Å (Se–Se–Nb 64°) and 2 Cs at 3.47 and 3.54 Å. Se9 has 2 Se at 2.42 and 2.97 Å, 2 Nb at 2.66 and 2.74 Å and 2 Cs at 3.90 Å. Se10 has 1 As at 2.50 Å, 1 Nb at 2.70 Å, 2 Se at 2.97 and 3.05 Å and 3 Cs (1 at 3.76, 1 at 3.83 and 1 at 3.97 Å). Se11 has 1 As at 2.41 Å, 1 Nb at 2.65 Å (As–Se–Nb 92°) and 4 Cs at 3.95 to 4.50 Å. The shortest Nb–Nb distance is 3.65 Å.", "Formation energy: −0.772 eV per atom, from bcc Cs (space group Im-3m), bcc Nb (space group Im-3m), grey As (space group R-3m) and trigonal Se (space group P3_121).", "Magnetism: no moments survive from a start with parallel spins.", "Band gap (vdW-DF-cx): 1.07 eV, indirect, from Γ to a point near k = (0.96, 0, −0.48). The least direct gap is 1.20 eV, at a point near k = (0.89, 0, −0.44). Here k is in the reciprocal axes of the conventional cell."]}, "run_times": {"this_calculation": ["The learned potential PET-MAD, first guess at the structure, which DFT may not use (34 atoms): 17 s on 4 vCPUs (AMD EPYC).", "VASP, vdW-DF-cx single point, 2 runs (34 atoms): 5.3 min (9 k-points, spin-polarised, light settings) and 8.4 min (24 k-points) on 32 vCPUs (AMD EPYC).", "The learned potential PET-OMat, finite-difference Hessian to precondition DFT's relaxation (34 atoms): 20 s on 4 vCPUs (AMD EPYC).", "VASP, vdW-DF-cx relaxation (34 atoms, 9 k-points, 6 steps): 22 min on 32 vCPUs (AMD EPYC).", "VASP, vdW-DF-cx single point with band energies (34 atoms, 12 k-points, bands at 103 k-points): 35 min on 32 vCPUs (AMD EPYC).", "Together these used 38 vCPU-hours."]}}